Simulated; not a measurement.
{"step": "SiH3SiH2* → SiH3* + SiH2*", "face": "Mo(321)", "about": "Part of a network of reactions for the thermal atomic layer deposition of Mo on itself. The slab was cut from the crystal at rev-vdW-DF2's lattice (a = 3.149 Å), and is 8.2 Å thick, with its lowest 45% of atoms held. It has narrow (110) terraces, between close-packed steps. In rev-vdW-DF2's tests of this slab with Cl, CO and an adatom, a finer k-mesh than the energies' moved an energy of adsorption by up to 0.02 eV (0.9%), a wider cell (where the site was the same) by 0.010 eV (0.5%), and more held layers by 0.007 eV (0.4%), where the percentages are of those energies' mean size.", "method": "Plane-wave PAW DFT in our DFT code. rev-vdW-DF2 made the structures and vibrations, from starts that learned potentials proposed, and r²SCAN+rVV10, optB88-vdW and RPBE are single points on those structures. optB88-vdW is close kin to rev-vdW-DF2, so their agreement shows little, and RPBE has no dispersion, so it binds large fragments too weakly. A star marks what is adsorbed. Each fragment is alone in its cell on a clean face, where a film that grows is crowded and rough. Energies are electronic, with no zero-point energy unless they say so. The slab is Mo66, with its lowest 30 atoms held, in a cell of 1.11 nm² by 25 Å, with a dipole correction. Its k-mesh is 2×2 shifted for structures and 3×3 for energies, which are extrapolated from a Gaussian smearing of 0.2 eV. Each energy had a search for lower electronic states. rev-vdW-DF2's also tested for a magnet, and the other methods have spin only where it found one. Wavenumbers are with the slab held still, so by the reduced mass the stretch of a bond to one of its atoms is too low, by up to about half where that atom is much the lighter. Reactants and products are each at their lowest found, and apart, from runs that aren't among those timed here. Atoms count as bonded within 1.22 times the sum of their covalent radii plus 0.1 Å, and hollows of different stacking aren't told apart.", "search": "The learned potential PET-MAD began 36 scans and 80 guesses with the bonds half made, and refined the lowest, which it also tried at 24 other places. Another learned potential climbed from 32 copies of the lowest tops. A second search began from a low pose of SiH3SiH2* that DFT had relaxed. DFT tried 2 of the lowest paths, and a lower one may exist. Moves between sites and conformers are taken to be faster than the step. One calculator jumped between all these structures, which is the likely cause of any warning on its trajectory's energy.", "known_errors": ["Against 15 barriers of small molecules on Ru, Rh, Ir and NiAl, derived from measurements (three are those of functionals that match molecular beams, one of them RPBE), the mean absolute error was 0.41 eV (46% of the mean size) in rev-vdW-DF2, 0.50 (55%) in r²SCAN+rVV10, 0.35 (39%) in optB88-vdW and 0.16 (18%) in RPBE. On average rev-vdW-DF2 put the 7 from the gas 0.56 eV (77%) too low, the 5 splittings on the surface 0.29 eV (31%) too low and the 3 recombinations 0.28 eV (22%) too high. In rev-vdW-DF2, 29 differences between them of over 0.2 eV (0.87 on average) were 58% off, and 86% had the right sign. So rev-vdW-DF2 missed our pass mark (0.2 eV and 25%, with differences under 50% off and 85% right in sign). RPBE met it. Trends between faces are barely tested. No measured case had a halogen, a precursor or a large ligand, or was on Mo or a silicide.", "A random 162 steps were searched again on PET-MAD alone, about three times as hard and from another seed. In rev-vdW-DF2 its top was over 0.1 eV lower (about 14% of a typical barrier) in 24, and that much higher in 11. Only 10 of the lower ones were converged saddles that lead to the products, and those were at most 0.5 eV lower.", "As a test of the program alone, VASP made r²SCAN+rVV10 single points on the same structures for 1099 steps of smaller fragments without spin. Its barriers differed from our DFT code's by a mean 0.004 eV (0.6% of their mean size), and by at most 0.03."], "outcome": "The top is a saddle that was converged on DFT's forces, with a negative curvature along its mode. DFT relaxations from its two sides gave the structures before and after it. Those could stop at 0.05 eV/Å, so either may be a shelf and no true minimum.", "top_above_the_reactants_eV": {"rev-vdW-DF2": 0.69, "r²SCAN+rVV10": 0.85, "optB88-vdW": 0.62, "RPBE": 0.74, "range": "0.23 eV, 32% of their mean size (0.23 eV without RPBE)"}, "rates": {"about": "By transition-state theory, at kT/h over the highest in free energy of the top and the two sides, with no tunnelling, diffusion or count of equivalent paths. Where two fragments meet, a constant is per site, and is to be multiplied by both coverages. The adsorbate's atoms vibrate harmonically on a rigid slab, with imaginary modes and those under 50 cm⁻¹ raised to that, which understates the entropy of what is loosely bound.", "°C": [200, 300, 400], "forward": {"rev-vdW-DF2_zero_point_change_to_the_top_eV": -0.01, "rev-vdW-DF2_prefactor_over_the_top_at_300_°C_per_s": "4.4e+12", "log10_rate_constant_per_s": {"rev-vdW-DF2": [5.4, 6.7, 7.6], "r²SCAN+rVV10": [3.7, 5.3, 6.4], "optB88-vdW": [6.2, 7.3, 8.1], "RPBE": [4.9, 6.3, 7.2], "range": [2.5, 2.0, 1.7], "range_without_RPBE": [2.5, 2.0, 1.7]}}, "backward": {"rev-vdW-DF2_zero_point_change_to_the_top_eV": 0.0, "rev-vdW-DF2_prefactor_over_the_top_at_300_°C_per_s": "4.5e+12", "log10_rate_constant_per_s": {"rev-vdW-DF2": [-7.5, -3.9, -1.5], "r²SCAN+rVV10": [-10.0, -6.0, -3.3], "optB88-vdW": [-6.2, -2.9, -0.6], "RPBE": [-6.8, -3.4, -1.0], "range": [3.8, 3.1, 2.7], "range_without_RPBE": [3.8, 3.1, 2.7]}}}, "in_rev-vdW-DF2": {"apart": {"SiH3SiH2*": "Si to 3 Mo (×2); H to 1 Mo (×3)", "SiH2*": "Si to 6 Mo; H to 1 Mo", "SiH3*": "Si to 6 Mo; H to 1 Mo (×2)"}, "along_the_path": {"before": {"eV_against_the_top_on_the_structures_mesh": -0.01, "parting_Si1–Si4_Å": 2.67, "bonded": "Si to 2 Mo; H to 1 Mo (×3); Si to 3 Mo"}, "top": {"eV_against_the_top_on_the_structures_mesh": 0.0, "parting_Si1–Si4_Å": 2.89, "bonded": "Si to 2 Mo; H to 1 Mo (×3); Si to 3 Mo"}, "after": {"eV_against_the_top_on_the_structures_mesh": -1.06, "parting_Si1–Si4_Å": 4.25, "bonded": "Si to 6 Mo; H to 1 Mo (×3); Si to 3 Mo"}}, "at_the_top": {"bonds_to_the_slab_Å": {"Si1–Mo(s)": [2.4, 2.55], "H2–Mo(s)": [1.9], "Si4–Mo(s)": [2.54, 2.55, 2.6], "H6–Mo(s)": [1.85], "H7–Mo(s)": [1.88]}, "own_bonds_Å": {"Si1–H2": 1.68, "Si1–H3": 1.5, "Si1–Si4": 2.89, "Si4–H5": 1.5, "Si4–H6": 1.73, "Si4–H7": 1.67}, "bader_charge_e": -0.74, "bader_charges_e": {"Si1": 0.91, "H2": -0.59, "H3": -0.62, "Si4": 1.26, "H5": -0.63, "H6": -0.51, "H7": -0.57}, "work_function_eV": {"clean": 4.45, "with_it": 4.37}, "d_band_centre_of_the_bonded_atoms_when_clean_eV": -0.18, "largest_move_of_a_slab_atom_Å": 0.14, "wavenumbers_cm-1": "56i 170 174 191 242 321 334 408 429 458 551 567 592 950 1161 1222 1389 1417 1449 2081 2113"}}, "run_times": ["a search for a fragment's poses with the learned potential PET-MAD (73 atoms): 167 s on 16 vCPUs (Intel Xeon).", "a search for a step's saddles with the learned potential PET-MAD, 2 runs (73 atoms): 993 to 2,787 s each on 16 vCPUs (AMD EPYC).", "rev-vdW-DF2 search for a saddle and its ends in our DFT code, with the learned potential PET-MAD choosing the steps, 4 runs (73 atoms): 431 to 2,178 s each on 16 vCPUs (AMD EPYC, Intel Xeon).", "rev-vdW-DF2 relaxation of a slab in our DFT code (66 atoms): 29 s on 16 vCPUs (AMD EPYC).", "rev-vdW-DF2 single point on a slab in our DFT code, with a search for lower electronic states, 3 runs (66 to 73 atoms): 16 to 300 s each on 16 vCPUs (AMD EPYC).", "r²SCAN+rVV10 single point on a slab in our DFT code, with a search for lower electronic states, 2 runs (66 to 73 atoms): 117 to 136 s each on 16 vCPUs (AMD EPYC).", "optB88-vdW single point on a slab in our DFT code, with a search for lower electronic states, 2 runs (66 to 73 atoms): 36 to 225 s each on 16 vCPUs (AMD EPYC, Intel Xeon).", "RPBE single point on a slab in our DFT code, with a search for lower electronic states, 2 runs (66 to 73 atoms): 34 to 38 s each on 16 vCPUs (AMD EPYC).", "searches for saddles and their ends with a learned potential, and not DFT (73 atoms): 19 s on one shared H100.", "rev-vdW-DF2 force constants of an adsorbate by finite differences in our DFT code, 2 runs (73 atoms): 254 to 311 s each on 16 vCPUs (AMD EPYC)."]}